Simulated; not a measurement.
{"formula": "NaLiMoF6", "space_group": "C2/c", "property": "relaxed structure and formation energy", "method": {"name": "r²SCAN+U (U = 2.7 eV on Mo)", "program": "dft", "known_error": "On oxides and halides with a U in our tests, it missed measured formation enthalpies by 0.03 eV per atom and volumes by 1% on average. Its competing phases and elements may have used any of our builds. Put on one zero, their energies agreed within 0.13 meV per atom in nine of ten, but about one magnetic run in fifty ended in another state."}, "notes": ["A learned potential took the relaxation's first steps, and DFT finished it. No distortion of lower symmetry was looked for, except any that an order of spins or orbitals brings, so the crystal may be unstable against one.", "The hull is built from a list of measured and predicted phases of these elements, in the same method. Most of those were relaxed by a learned potential and then loosely by DFT, which in a few left the potential's cell as it was.", "The energies of the metals with a U, and of O₂, F₂ and Cl₂, each have a shift that is fitted to measured formation enthalpies.", "In our tests on fluorides of Cr and Co, the method favoured the metal's higher valence by about 0.2 eV per metal atom, which bears on the energy above the hull.", "A label such as F1 counts that element's sites, in the structure's order.", "The formation energy is relative to bcc Na, bcc Li, Mo's fitted energy and F₂'s fitted energy.", "Our list of phases has no other structure of this formula, so none was compared.", "The gap in r²SCAN+U may be too narrow, but a U on Mo or W can also open a gap in a crystal that is really a metal.", "r²SCAN+U can choose the wrong magnetic order, or give one to a crystal that really has none.", "With a U, an order of the d orbitals can distort a crystal far more than it really does."], "caution": "Some of these results are doubtful; see the notes after them.", "values": {"formation_energy_eV_per_atom": -2.943, "energy_above_hull_meV_per_atom": 14, "band_gap_eV": 2.06, "gap_is_direct": true, "least_direct_gap_eV": 2.06, "density_g_per_cm3": 3.46, "volume_Å3_per_atom": 12.79, "magnetic_order": "ferromagnetic", "kind_of_order_is_decided_in_this_method": false, "net_moment_μB_per_formula_unit": 2.0, "dimensions_of_bonding": 3, "is_polar": false, "nearest_neighbours_Å": {"Mo–F": 1.94, "Li–F": 1.95, "Na–F": 2.27}, "neighbours": {"Na": "6 F (2 at 2.27, 2 at 2.32 and 2 at 2.34 Å) [NaF₆ octahedron]", "Li": "6 F (2 at 1.95, 2 at 2.06 and 2 at 2.07 Å) [LiF₆ octahedron, angles 78 to 96°]", "Mo": "6 F (2 at 1.94, 2 at 1.95 and 2 at 2.01 Å) [MoF₆ octahedron, angles 83 to 94°]", "F1": "1 Mo at 1.95 Å, 1 Li at 2.06 Å and 1 Na at 2.34 Å", "F2": "1 Mo at 1.94 Å, 1 Li at 2.07 Å and 1 Na at 2.32 Å", "F3": "1 Li at 1.95 Å, 1 Mo at 2.01 Å and 1 Na at 2.27 Å"}, "shortest_distances_of_other_pairs_Å": {"Li–Mo": 3.01, "Na–Li": 3.76, "Na–Mo": 3.86}, "lowest_mixture_of_other_formulas": [{"formula": "Li2MoF6", "space_group": "P4_2/mnm", "share_of_atoms": 0.5, "formation_energy_eV_per_atom": -2.978, "structure_is_from": "the Materials Project"}, {"formula": "Na2MoF6", "space_group": "P2_1/c", "share_of_atoms": 0.5, "formation_energy_eV_per_atom": -2.936, "structure_is_by_analogy": true}], "energy_above_that_mixture_meV_per_atom": 14}, "structure": {"cell": {"a": 5.318, "b": 8.945, "c": 9.678, "beta": 90.12}, "sites": [["Na", "4a", 0, 0, 0], ["Li", "4e", 0, 0.322, 0.25], ["Mo", "4e", 0, 0.6643, 0.25], ["F", "8f", 0.144, 0.4991, 0.8582], ["F", "8f", 0.17, 0.1866, 0.8619], ["F", "8f", 0.1792, 0.1726, 0.3594]], "relaxed_in": "r²SCAN+U (U = 2.7 eV on Mo)", "before_relaxation": {"source": "a calculated one from the Alexandria database", "space_group": "P-31c", "cell": {"a": 5.33, "c": 10.023}, "sites": [["Na", "2b", 0, 0, 0], ["Li", "2c", "1/3", "2/3", 0.25], ["Mo", "2d", "2/3", "1/3", 0.25], ["F", "12i", 0.0122, 0.3621, 0.6393]]}}, "notes_on_the_results": {"notes": ["The lowest orders that were compared lie within 1 meV per magnetic atom of each other, so in this method the crystal would order only below about 10 K, if at all, unless other pairs of spins couple more strongly.", "The crystal's relaxation began in space group P-31c with 18 atoms in the primitive cell, and didn't keep that symmetry.", "Through its 6 F, Na shares corners with 6 Li and 6 Mo. Through its 6 F, Li shares edges with 3 Mo, and corners with 6 Na. Through its 6 F, Mo shares edges with 3 Li, and corners with 6 Na.", "The magnetic order is undecided, since the lowest states are too close to rank with confidence.", "Occupations of the d shells' natural orbitals, out of 1 for each spin, with U = 2.7 eV on Mo: Mo, majority 0.98 × 2, 0.31, 0.28, 0.22 and minority 0.28, 0.26, 0.18, 0.14 × 2.", "The electrons with a U may settle in several states, and this is the lowest that a search found in this cell. The orbitals with a U have less symmetry than the starting structure, and the atoms were free to follow.", "The band gap is direct, at the zone-boundary point k = (0, 1, 0). Both edges of the gap belong to the majority spin. The valence bands are as high at Γ, to within 0.01 eV. Here k is in the reciprocal axes of the conventional cell."]}, "run_times": {"relaxation_and_ground_state": ["The learned potential PET-MAD, first guess at the structure, which DFT may not use (18 atoms): 14 s on 4 vCPUs (AMD EPYC).", "r²SCAN+U single point, 12 runs (18 atoms): from 15 s (42 k-points, light settings) to 50 s (42 k-points, spin-polarised, light settings) on 4 vCPUs (Intel Xeon), summing to 6.0 min.", "r²SCAN+U single point, 9 runs (spin-polarised, light settings): from 11 s (18 atoms, 72 k-points) to 38 s (36 atoms, 25 k-points) on 16 vCPUs (Intel Xeon), summing to 2.8 min.", "r²SCAN+U search for the lowest filling of the orbitals, 3 runs (18 atoms, 12 k-points, spin-polarised, light settings): 29 s to 4.2 min each on 4 vCPUs (Intel Xeon), summing to 8.5 min.", "r²SCAN+U relaxation, 5 runs (18 atoms, spin-polarised): from 18 s (42 k-points, 7 steps) to 46 s (180 k-points, 2 steps) on 16 vCPUs (Intel Xeon), summing to 2.5 min.", "r²SCAN+U single point with band energies, 2 runs (18 atoms, 180 k-points, spin-polarised): 19 s (bands at 10 k-points) and 27 s (bands at 79 k-points) on 16 vCPUs (Intel Xeon).", "Together these used 2.6 vCPU-hours."]}}